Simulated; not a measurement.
{"formula": "Cd(CH4N2S)2(SCN)2·2H2O", "space_group": "P-1", "property": "effective masses", "method": {"name": "r²SCAN+rVV10 without spin–orbit coupling or phonons, as the bare bands' conductivity masses, averaged over each edge's carriers at 300 K", "program": "The DFT code and BoltzTraP2 26.3.1", "known_error": "We have no test on bands as narrow as its holes', whose masses depend strongly on the functional, and whose real carriers often hop as small polarons, while in our tests the electrons' masses of 12 semiconductors were 8% off HSE06's."}, "notes": ["A carrier's mass is the harmonic mean over directions.", "The distance to the next band is the least at one k-point, among the states within 0.1 eV of the edge.", "Coordinates of k are in the reciprocal axes of the conventional cell.", "The remaining notes are on the crystal's structure and ground state.", "The gap in r²SCAN+rVV10 is typically 20 to 30% too narrow, by our tests."], "caution": "Some of these results are doubtful; see the notes after them.", "values": {"electron_mass_mₑ": 1.9, "electron_masses_by_direction_mₑ": {"at 4° from [1−10]": 1.2, "at 10° from [11−1]": 1.8, "at 7° from [111]": 7.2}, "electron_density_of_states_mass_mₑ": 4.3, "effective_density_of_conduction_states_at_300_K_per_cm3": 2.2e+20, "conduction_bottom_at": "near k = (0.41, 0.28, 0.67)", "distance_to_the_next_conduction_band_eV": 0.36, "hole_mass_mₑ": 6.7, "hole_masses_by_direction_mₑ": {"at 16° from [10−1]": 3.7, "at 16° from [1−10]": 7.5, "at 15° from [110]": 24}, "hole_density_of_states_mass_mₑ": 7.0, "effective_density_of_valence_states_at_300_K_per_cm3": 4.7e+20, "valence_top_at": "zone-boundary point k = (0, 0.5, 0.5)", "distance_to_the_next_valence_band_eV": 0.23}, "structure": {"cell": {"a": 5.76, "b": 7.15, "c": 8.66, "alpha": 75.14, "beta": 77.95, "gamma": 89.74}, "sites": [["Cd", "1a", 0, 0, 0], ["C", "2i", 0.0767, 0.2039, 0.5646], ["C", "2i", 0.4949, 0.2272, 0.0258], ["O", "2i", 0.3088, 0.5721, 0.6831], ["N", "2i", 0.1527, 0.8458, 0.4002], ["N", "2i", 0.1701, 0.3281, 0.4224], ["N", "2i", 0.3062, 0.1471, 0.0765], ["H", "2i", 0.0651, 0.3797, 0.3423], ["H", "2i", 0.2255, 0.9452, 0.2947], ["H", "2i", 0.2567, 0.7861, 0.4793], ["H", "2i", 0.2858, 0.593, 0.7922], ["H", "2i", 0.3061, 0.4312, 0.6999], ["H", "2i", 0.3475, 0.3639, 0.39], ["S", "2i", 0.2424, 0.6621, 0.0414], ["S", "2i", 0.2591, 0.1133, 0.6981]], "relaxed_in": "r²SCAN+rVV10", "starting_structure": "a measured one from the Crystallography Open Database"}, "ground_state": {"method": "r²SCAN+rVV10", "program": "dft", "energy_above_hull_meV_per_atom": 88, "magnetic_order": "none"}, "notes_on_the_results": {"notes": ["HSE06 puts the conduction bottom near k = (0.3, 0.21, 0.56), so the electrons' masses may differ from these.", "The remaining notes are on the crystal's structure and ground state.", "Its volume ends 5% smaller than in the measured structure from which it began. The calculation leaves out thermal and zero-point expansion."]}, "run_times": {"this_property": ["r²SCAN+rVV10 single point with band energies, 6 runs (29 atoms, 36 k-points): from 6 s (bands at 1 k-point) to 22 s (bands at 320 k-points) on 16 vCPUs (AMD EPYC), summing to 94 s.", "BoltzTraP2, band interpolation and Boltzmann transport (29 atoms, 6 bands, 603 irreducible k-points): 6 s on 4 vCPUs (Intel Xeon).", "Together these used 25 vCPU-minutes."]}}